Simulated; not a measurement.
{"subject": "a clean grain boundary", "material": "Mo (bcc)", "boundary": "Σ3 (77-8)/(-1-14)[1-10] asymmetric tilt boundary", "method": "Plane-wave PAW DFT in our DFT code, at 0 K, without vibrations or spin–orbit coupling. The cell is a periodic bicrystal of 107 atoms, with two equivalent boundaries about 13 Å apart. r²SCAN relaxed its atoms (to 0.01 eV/Å, from a shaken start in place of the program's test for saddles) and its third vector, with the other two held at r²SCAN's bulk lattice. The boundary's energy is the bicrystal's excess over the perfect crystal, on the same k-points in the plane. The work of separation is the energy to part one boundary into two faces in the same repeat, so it has no plastic work and no larger reconstruction. The faces are as the cut leaves them, and may keep part of the boundary. r²SCAN relaxed the faces on a coarser mesh, and their energy is on the bicrystal's. The values in PBEsol and RPBE are single points on r²SCAN's structures, scaled evenly to each method's own bulk volume. The bicrystal's mesh has 56 k-points, a Gaussian smearing of 0.15 eV is extrapolated to none, and the smooth cutoff's middle is 450 eV in r²SCAN, 450 eV in PBEsol and 450 eV in RPBE. The search for lower electronic states was on for these energies.", "search": "Potentials only proposed the structures. 876 trials, many with annealing, varied the grains' slide and the boundary's number of atoms, in repeats of up to 2 coincidence cells. Most ran on the learned potential NEP89, and the learned potential PET-MAD ranked the best. The first two searches, which were independent, ended on the same energy. r²SCAN relaxed 2 candidates, and this is the lowest that ended soundly, or the simplest within 0.003 J/m² plus 0.7% of it. The cut is the weakest that the potential found among 87 flat and wavy ones, with the two weakest compared in r²SCAN.", "lab_check": "This sort missed its lab check, of clean boundaries in metals. The median of three of our higher-energy boundaries stood for a polycrystal. The energies were measured hot, and ours are at 0 K. Works of separation are unchecked.", "our_tests": "These are of samples from all our crystals. Of 62 boundaries searched again, about three times as long and from other seeds, 4 fell by 3 to 5% in energy and no other by over 1%. In 30, grains 1.7 times as thick changed the energy by 1.3% on average (at most 6.5%), and the excess volume by 0.03 Å (10% of its mean). Relaxing 13 again, with no symmetry and the program's own tolerances and test for saddles, left 12 within 0.5%, while one grain of the other transformed. On six, VASP's r²SCAN was within 3% of our DFT code's in the work of separation, and in the energy within 4%, or 0.003 J/m² for a twin of 0.02.", "geometry": {"disorientation_deg": 60.0, "lower_grain's_directions": {"x": "[1-10]", "y": "[-4-4-7]"}, "r²SCAN_lattice_constants_A": [3.151, 3.151, 3.151], "in_series": ["the misorientation of the (111) twin, on other planes through [1-10], at 74.2° (the plane's inclination to (111))"]}, "boundary_energy_J_m2": {"r²SCAN": 0.998, "PBEsol": 0.945, "RPBE": 0.875}, "work_of_separation_J_m2": {"r²SCAN": 5.59, "PBEsol": 5.9, "RPBE": 4.87}, "agreement": "The methods agree on the sign of the boundary's energy, and span 12% of r²SCAN's value. The methods agree on the sign of the work of separation, and span 18% of r²SCAN's value.", "r²SCAN_form": {"about": "A bond joins atoms within 3.8 Å. An atom is disturbed if its nearest shells, of twelve or more atoms, lie, as a root mean square, over a tenth of the shortest bond from their places in either grain. A hole's radius is the distance from its middle to the nearest nucleus. Counts are for one boundary.", "excess_volume_A3_per_A2": 0.1, "repeat_in_coincidence_cells": 1, "repeat's_area_A2": 63.2, "the_boundary's_plane_is": "no mirror or glide plane", "disturbed_atoms_per_nm2": 23.7, "net_bonds_missing_per_nm2": 3.2, "bonds_cut_in_separation_per_nm2": 64.9, "shortest_distances_A": {"bicrystal": {"Mo–Mo": 2.49}, "bulk": {"Mo–Mo": 2.73}}, "roomiest_hole's_radius_A": {"bicrystal": 2.08, "bulk": 1.76}}, "r²SCAN_sites": {"about": "The 12 most disturbed of the boundary's unlike sites, and then the bulk's.", "columns": ["element", "height_over_the_boundary_A", "in_each_repeat", "bonds", "shortest_bond_A", "mean_bond_A", "voronoi_volume_A3", "bader_charge_e"], "rows": [["Mo", -0.83, 1, 12, 2.49, 2.82, 15.3, -0.14], ["Mo", -0.01, 1, 14, 2.49, 2.92, 15.4, 0.0], ["Mo", 0.6, 1, 14, 2.73, 2.93, 16.1, 0.03], ["Mo", -0.15, 1, 14, 2.73, 2.93, 16.2, 0.0], ["Mo", -0.92, 1, 14, 2.71, 2.93, 16.1, 0.0], ["Mo", 0.76, 1, 14, 2.58, 2.93, 15.6, -0.02], ["Mo", -1.72, 1, 14, 2.71, 2.91, 15.8, 0.02], ["Mo", 1.31, 1, 14, 2.71, 2.98, 17.3, 0.05], ["Mo", -1.46, 1, 12, 2.54, 2.84, 15.7, -0.12], ["Mo", -0.46, 1, 15, 2.69, 3.08, 17.1, 0.04], ["Mo", 1.46, 1, 14, 2.62, 2.94, 15.7, -0.03], ["Mo", 2.16, 1, 13, 2.68, 2.88, 15.6, -0.07], ["Mo", "bulk", null, 14, 2.73, 2.91, 15.6, 0.0]]}, "r²SCAN_other_forms": [{"repeat_in_coincidence_cells": 2, "boundary_energy_J_m2": 1.098, "excess_volume_A3_per_A2": 0.1}], "r²SCAN_structure": {"about": "The relaxed bicrystal, in Cartesian Å. One boundary lies at z = 13.34, and the other at about 0.", "cell": [[4.456, 0.0, 0.0], [-2.228, 14.178, 0.0], [0.0, 0.606, 26.688]], "atoms": ["Mo 1.11 1.11 0.28", "Mo 3.34 4.69 0.65", "Mo 1.11 8.80 0.74", "Mo -1.11 12.65 1.00", "Mo 3.34 2.24 1.27", "Mo 1.11 6.13 1.54", "Mo -1.11 9.97 1.74", "Mo 1.11 13.84 2.00", "Mo 1.11 3.49 2.26", "Mo -1.11 7.35 2.52", "Mo 1.11 11.21 2.72", "Mo 1.11 0.88 2.98", "Mo 3.34 4.72 3.30", "Mo 1.11 8.58 3.48", "Mo -1.11 12.44 3.71", "Mo 3.34 2.09 4.00", "Mo 1.11 5.95 4.24", "Mo -1.11 9.82 4.46", "Mo 1.11 13.66 4.72", "Mo 1.11 3.32 4.99", "Mo 3.34 7.18 5.23", "Mo 1.11 11.03 5.45", "Mo 1.11 0.69 5.71", "Mo 3.34 4.55 5.98", "Mo 1.11 8.41 6.20", "Mo -1.11 12.25 6.44", "Mo 3.34 1.93 6.72", "Mo 1.11 5.77 6.96", "Mo -1.11 9.63 7.19", "Mo 1.11 13.48 7.45", "Mo 1.11 3.14 7.72", "Mo 3.34 6.99 7.94", "Mo 1.11 10.86 8.17", "Mo 1.11 0.52 8.45", "Mo 3.34 4.36 8.70", "Mo 1.11 8.23 8.92", "Mo -1.11 12.08 9.16", "Mo 3.34 1.74 9.45", "Mo 1.11 5.60 9.68", "Mo -1.11 9.46 9.86", "Mo 1.11 13.29 10.18", "Mo 1.11 2.96 10.44", "Mo 3.34 6.83 10.64", "Mo 1.11 10.69 10.90", "Mo 1.11 0.34 11.17", "Mo 3.34 4.21 11.42", "Mo 1.11 8.04 11.63", "Mo -1.11 11.94 11.89", "Mo 3.34 1.53 12.16", "Mo 1.11 5.37 12.43", "Mo -1.11 9.48 12.52", "Mo 1.11 13.07 12.88", "Mo 1.11 2.73 13.19", "Mo 3.34 7.13 13.33", "Mo -1.11 14.27 13.94", "Mo 1.11 9.45 13.99", "Mo 3.34 4.66 14.10", "Mo -1.11 11.64 14.66", "Mo 1.11 6.84 14.77", "Mo 3.34 2.13 14.80", "Mo -1.11 8.97 15.45", "Mo 1.11 13.73 15.51", "Mo 1.11 4.23 15.53", "Mo 1.11 11.10 16.10", "Mo 1.11 1.63 16.24", "Mo 3.34 6.32 16.26", "Mo -1.11 13.17 16.91", "Mo 1.11 8.44 16.95", "Mo 3.34 3.70 17.02", "Mo -1.11 10.55 17.64", "Mo 3.34 1.08 17.73", "Mo 1.11 5.81 17.73", "Mo 1.11 12.64 18.41", "Mo -1.11 7.92 18.43", "Mo 1.11 3.18 18.48", "Mo 1.11 10.03 19.12", "Mo 1.11 0.56 19.18", "Mo 3.34 5.29 19.22", "Mo -1.11 12.12 19.88", "Mo 1.11 7.39 19.93", "Mo 3.34 2.66 19.97", "Mo -1.11 9.50 20.63", "Mo 1.11 14.22 20.67", "Mo 1.11 4.75 20.73", "Mo 1.11 11.60 21.37", "Mo 3.34 6.86 21.42", "Mo 1.11 2.14 21.44", "Mo 1.11 8.98 22.12", "Mo -1.11 13.70 22.12", "Mo 3.34 4.23 22.21", "Mo -1.11 11.09 22.83", "Mo 1.11 6.34 22.90", "Mo 3.34 1.62 22.94", "Mo -1.11 8.46 23.59", "Mo 1.11 13.15 23.61", "Mo 1.11 3.69 23.75", "Mo 1.11 10.55 24.32", "Mo 1.11 1.06 24.34", "Mo 3.34 5.82 24.40", "Mo -1.11 12.65 25.05", "Mo 1.11 7.94 25.08", "Mo 3.34 3.15 25.19", "Mo -1.11 10.13 25.75", "Mo 1.11 5.33 25.86", "Mo 1.11 14.70 25.91", "Mo 3.34 7.66 26.52", "Mo 1.11 12.06 26.66"]}, "run_times": ["search for the boundary's low forms, on the learned potential NEP89 (in LAMMPS) and the learned potential PET-MAD, 2 runs: 448 to 492 s each on 16 vCPUs (AMD EPYC).", "r²SCAN relaxation of the bulk, in our DFT code (1 atoms): 12 s on 16 vCPUs (AMD EPYC).", "r²SCAN relaxation of one form of the boundary, with single points of it and of the perfect crystal, in our DFT code (107 atoms): 526 s on 16 vCPUs (AMD EPYC).", "r²SCAN relaxation of one form of the boundary, with single points of it and of the perfect crystal, in our DFT code (210 atoms): 1,136 s on 32 vCPUs (AMD EPYC).", "r²SCAN single points of the bicrystal and the perfect crystal, in our DFT code, 2 runs (107 to 210 atoms): 1,471 to 3,915 s each on 32 vCPUs (AMD EPYC).", "search for the weakest cut, on the learned potential PET-MAD (107 atoms): 121 s on 16 vCPUs (AMD EPYC).", "r²SCAN relaxation and single point of the cleaved cell, in our DFT code, 2 runs (107 atoms): 970 to 1,620 s each on 32 vCPUs (AMD EPYC).", "PBEsol relaxation of the bulk, in our DFT code (1 atoms): 13 s on 16 vCPUs (AMD EPYC).", "PBEsol single points of the bicrystal and the perfect crystal, in our DFT code (107 atoms): 1,151 s on 16 vCPUs (AMD EPYC).", "PBEsol single point of the cleaved cell, in our DFT code (107 atoms): 566 s on 32 vCPUs (AMD EPYC).", "RPBE relaxation of the bulk, in our DFT code (1 atoms): 13 s on 16 vCPUs (AMD EPYC).", "RPBE single points of the bicrystal and the perfect crystal, in our DFT code (107 atoms): 1,379 s on 16 vCPUs (AMD EPYC).", "RPBE single point of the cleaved cell, in our DFT code (107 atoms): 430 s on 32 vCPUs (AMD EPYC)."]}